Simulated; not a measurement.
{"formula": "Mg2SnGeP4", "space_group": "I-4", "property": "point defect", "of": {"defect": "Sb on Sn's site"}, "method": {"name": "HSE06 supercell at one k-point, with the atoms held where r²SCAN left them after a search in PBEsol, and corrected for its size", "program": "VASP 6.6.1, with our DFT code for the band gap and the permittivities, and pydefect 0.10.1 for the correction", "known_error": "Twenty donors' levels were 0.13 eV from measured ones on average, but the eight deeper than 0.1 eV were 0.3 off and the worst 1.2."}, "notes": ["Charges from +1 to −1 were calculated, in a supercell of 48 atoms whose images lie 10.8 Å apart. There, at one mean-value k-point, away from Γ, VASP relaxed ten defect structures with PBEsol, and then, with r²SCAN, the best at each charge that the defect held. A relaxation stops, often at its first step in the second functional, once it is predicted to gain under 4 meV more in the first or 8 meV in the second, and that gain is counted. One that runs out of steps may have up to 50 meV left. The size correction (after Kumagai and Oba) uses a static permittivity of 10.5 to 11.1 by axis.", "VASP then ran HSE06 on three of the defect's structures and on the perfect cell, with the atoms held. Those are the states that were stable in r²SCAN or might become so, and the hybrid hasn't tested any other charge. The valence-band top is the perfect cell's highest level, moved by r²SCAN's step from its k-point to the true top, and the gap of 2.3 eV is HSE06's by our DFT code. These values leave out spin–orbit coupling, which hardly changes the ground state's gap.", "Only the nearest neighbours are listed, so longer bonds may be left out.", "The remaining notes are on the crystal's structure and ground state.", "The gap in r²SCAN is typically 20 to 30% too narrow, by our tests."], "values": {"host_band_gap_eV": 2.27, "stable_charges": [1, 0, -1], "transition_levels": [{"charges": "+1/0", "above_valence_band_eV": 1.71, "below_conduction_band_eV": 0.57}, {"charges": "0/-1", "above_valence_band_eV": 1.95, "below_conduction_band_eV": 0.33}]}, "structure": {"cell": {"a": 5.827, "c": 11.085}, "sites": [["Mg", "2a", 0, 0, 0], ["Mg", "2c", 0, 0.5, 0.25], ["Sn", "2b", 0, 0, 0.5], ["Ge", "2d", 0, 0.5, 0.75], ["P", "8g", 0.2329, 0.2652, 0.6309]], "relaxed_in": "r²SCAN", "starting_structure": "a calculated one from the Open Quantum Materials Database"}, "ground_state": {"method": "r²SCAN", "program": "our DFT code", "energy_above_hull_meV_per_atom": 7, "magnetic_order": "none"}, "notes_on_the_results": {"notes": ["As the Fermi level rises through the gap, the defect's charge goes from +1 to 0, then −1. (+1/0) lies 1.71 eV above the valence-band top and 0.57 eV below the conduction-band bottom. (0/−1) lies 1.95 eV above the valence-band top and 0.33 eV below the conduction-band bottom.", "Counting from the valence-band top, the study from r²SCAN's energies, in the same gap, has (+1/0) at 1.57 eV; (0/−1) at 1.91 eV.", "At a charge of +1, it has 4 P at 2.51 Å, where Sn had 4 P at 2.52 Å. At a charge of 0, with one unpaired electron and 74% of the atoms' spin on three P and one Sb, it has 4 P at 2.57 to 2.62 Å, where Sn had 4 P at 2.52 Å. At a charge of −1, it has 4 P at 2.58 to 2.69 Å, where Sn had 4 P at 2.52 Å, and lies 0.4 Å off the site."]}, "run_times": {"this_property": ["Our DFT code, r²SCAN single point (8 atoms, 4×4×4 k-mesh): 5 s on 4 vCPUs (Intel Xeon 6975P-C).", "Our DFT code, HSE06 single point with band energies (8 atoms, 4×4×4 k-mesh, bands at 2 k-points): 51 s on 16 vCPUs (AMD EPYC).", "Our DFT code, r²SCAN single point with band energies (8 atoms, 5×5×5 k-mesh, bands at 4 k-points): 8 s on 4 vCPUs (AMD EPYC).", "Our DFT code, r²SCAN DFPT Γ-point phonons, permittivity and Born charges with their ground state (8 atoms, 75 k-points, 7×7×7 k-mesh for the density and further k-points of its own for the field's response): 69 s on 4 vCPUs (AMD EPYC 9R45).", "pydefect, finite-size charge corrections, 16 runs: 2 to 3 s each on 4 vCPUs, summing to 36 s.", "Its runs, timed or not, include those on the perfect crystal, and the semilocal search for the defect's structures."]}}